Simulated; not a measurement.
{"formula": "LaC", "space_group": "C2/m", "property": "orbital make-up of the electronic states", "method": {"name": "r²SCAN+rVV10, with Löwdin's projections of the states", "program": "our DFT code", "known_error": "In our tests on 61 crystals, our DFT code and VASP agreed within 0.05 eV on a centre and 1 point on a share nine times in ten, but another choice of orbitals often changes a share by 10 to 60% of itself, and typically moves a centre by 0.1 eV, or by 0.3 for an early metal's d and 0.7 for a metal's p."}, "notes": ["Our DFT code projects the states on free atoms' orbitals, made orthogonal by Löwdin's method, and our own script averages over energy, so counts and shares are approximate.", "A shell's centre is the mean energy of the middle 80% of its filled states, over all its element's atoms, and its marks are the means around their 10% and 90% points. Its count includes its share of the bonds, so a formally empty shell has one too.", "Energies are from the Fermi level, and states are counted down to −12 eV, or −17 for La 5d and C 2p. A shell may have gaps between its marks, so its centre is a mean and needn't be a level. Weight in a distant band can pull a mark far out, and the centre too.", "Densities of states are of both spins, and are converged to about 5%, except beside narrow peaks and in dips. Those at the Fermi level are averaged over about 0.1 eV, so beside a steep edge they take in its tail.", "The rest of the states lies in shells that aren't named, such as most elements' outer s, or in no orbital, as between the atoms. Most metals' empty p shells aren't projected on, so their neighbours' counts and shares take in part of that weight.", "The d shell of La is wide enough to take in part of the neighbours' states, so its weight in the filled states and at the Fermi level can be too high.", "The f shell of La is empty in the free atom, so its count is mixed in from other states, and its weight in the filled states and at the Fermi level depends much on the projection."], "structure": {"cell": {"a": 7.834, "b": 3.771, "c": 6.733, "beta": 94.7}, "sites": [["La", "4i", 0.1303, 0, 0.2828], ["C", "4i", 0.4207, 0, 0.4532]], "relaxed_in": "r²SCAN+rVV10", "starting_structure": "a calculated one from the Alexandria database"}, "values": {"filled_shells": {"La 5d": {"electrons_per_atom": 1.9, "centre_eV": -2.25, "lower_mark_eV": -6.8, "upper_mark_eV": -0.3}, "La 4f": {"electrons_per_atom": 0.1, "centre_eV": -2.22, "lower_mark_eV": -5.9, "upper_mark_eV": -0.2}, "C 2p": {"electrons_per_atom": 2.9, "centre_eV": -4.14, "lower_mark_eV": -9.2, "upper_mark_eV": -1.4}}, "states_at_the_fermi_level_per_eV_per_atom": 0.52, "mean_states_per_eV_per_atom_in_ranges_from_the_fermi_level": {"−1.5 to 0 eV": 0.59, "−0.3 to 0 eV": 0.56, "0 to 0.3 eV": 0.52, "0 to 1.5 eV": 0.8}, "shares_at_the_fermi_level_percent": {"La 5d": 53, "C 2p": 21, "La 4f": 7, "the rest": 19}, "states_at_the_fermi_level_per_eV_per_atom_of_its_element": {"La 5d": 0.55, "La 4f": 0.075, "C 2p": 0.21}}, "ground_state": {"method": "r²SCAN+rVV10", "program": "our DFT code", "energy_above_hull_meV_per_atom": 7, "magnetic_order": "none"}, "notes_on_the_results": {"notes": ["Within 1.5 eV of the Fermi level the density of states, per eV and atom and averaged over about 0.1 eV, is highest (1.62) at +1.45 eV. Within 1.5 eV of the Fermi level it is lowest (0.31) at the lower end of that range."]}, "run_times": {"this_property": ["Our DFT code, r²SCAN+rVV10 single point with density of states (4 atoms, 726 k-points, 3,610-point k-mesh for the density of states): 20 s on 16 vCPUs (AMD EPYC)."]}}